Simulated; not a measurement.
{"series": "Loss of SMe2 from Al(SMe2)Z3 as a neutral molecule, in the gas", "what_changes": "the ligand Z, which stays", "about": "These values are gathered from the members' own records, and the series may have further members that aren't given here. A pair of members is compared in the methods that have both. The methods disagree on it if two put it in opposite orders, each by more than any stated margin, and it's otherwise too close to tell if one is within that margin. Signs are counted likewise. A percentage is null where the mean size is within the margin. Agreement between methods doesn't show that they're right.", "quantities": [{"quantity": "the reaction's enthalpy at 298 K, in kJ/mol", "methods_and_checks": ["Single points, in Gaussian bases, on PBE0-D3(BJ) structures, with shared vibrational and spin–orbit terms. CCSD(T) is in a triple-zeta basis, with MP2's correction to quadruple zeta. A member may never have been made. The check that follows covers only the members that are marked as within it. On 25 measured binding enthalpies of neutral ligands (mostly CO on transition metals, and amines and ethers on group 13), ωB97M-V is off by a mean of 13 kJ/mol (12%), and misses the marks that were set beforehand."], "members": [{"member": "AlH3(SMe2) (Z = H)", "note": "It's within the check.", "ωB97M-V": 88.1, "PBE0-D3(BJ)": 97.1, "r²SCAN-D4": 98.0, "ωB97M(2)": 87.0, "CCSD(T)": 86.9}, {"member": "AlMe3(SMe2) (Z = Me)", "note": "It's within the check.", "ωB97M-V": 70.3, "PBE0-D3(BJ)": 76.2, "r²SCAN-D4": 75.5, "ωB97M(2)": 70.0, "CCSD(T)": 71.6}, {"member": "AlEt3(SMe2) (Z = Et)", "note": "It's within the check.", "ωB97M-V": 73.8, "PBE0-D3(BJ)": 78.8, "r²SCAN-D4": 76.7, "ωB97M(2)": 72.7, "CCSD(T)": 74.8}, {"member": "AlF3(SMe2) (Z = F)", "note": "It's within the check.", "ωB97M-V": 124.0, "PBE0-D3(BJ)": 129.6, "r²SCAN-D4": 131.9, "ωB97M(2)": 122.9, "CCSD(T)": 120.1}, {"member": "AlCl3(SMe2) (Z = Cl)", "note": "It's within the check.", "ωB97M-V": 121.8, "PBE0-D3(BJ)": 129.6, "r²SCAN-D4": 126.0, "ωB97M(2)": 121.6, "CCSD(T)": 119.0}, {"member": "AlBr3(SMe2) (Z = Br)", "note": "It's within the check.", "ωB97M-V": 120.3, "PBE0-D3(BJ)": 128.1, "r²SCAN-D4": 122.5, "ωB97M(2)": 120.4, "CCSD(T)": 120.1}], "agreement": {"margin": 4.0, "all methods": {"on_each_member's_sign": {"agree": 6, "disagree": 0}, "on_each_pair's_order": {"agree": 11, "disagree": 0, "too_close_to_tell": 4}}, "PBE0-D3(BJ) against ωB97M-V": {"on_each_member's_sign": {"agree": 6, "disagree": 0}, "on_each_pair's_order": {"agree": 11, "disagree": 0, "too_close_to_tell": 4}, "mean_difference": 6.85, "mean_absolute_difference_as_percent_of_the_mean_size": 6.9, "mean_absolute_difference_in_changes_between_members_as_percent_of_their_mean_size": 6.4}, "r²SCAN-D4 against ωB97M-V": {"on_each_member's_sign": {"agree": 6, "disagree": 0}, "on_each_pair's_order": {"agree": 11, "disagree": 0, "too_close_to_tell": 4}, "mean_difference": 5.38, "mean_absolute_difference_as_percent_of_the_mean_size": 5.4, "mean_absolute_difference_in_changes_between_members_as_percent_of_their_mean_size": 12.3}, "ωB97M(2) against ωB97M-V": {"on_each_member's_sign": {"agree": 6, "disagree": 0}, "on_each_pair's_order": {"agree": 11, "disagree": 0, "too_close_to_tell": 4}, "mean_difference": -0.617, "mean_absolute_difference_as_percent_of_the_mean_size": 0.7, "mean_absolute_difference_in_changes_between_members_as_percent_of_their_mean_size": 2.1}, "CCSD(T) against ωB97M-V": {"on_each_member's_sign": {"agree": 6, "disagree": 0}, "on_each_pair's_order": {"agree": 11, "disagree": 0, "too_close_to_tell": 4}, "mean_difference": -0.967, "mean_absolute_difference_as_percent_of_the_mean_size": 1.7, "mean_absolute_difference_in_changes_between_members_as_percent_of_their_mean_size": 8.6}}}, {"quantity": "the length of the bond that breaks, in Å", "methods_and_checks": ["Relaxed in PBE0-D3(BJ), in the DFT code. On 33 measured gas-phase bond lengths, PBE0-D3(BJ) is off by a mean of 0.009 Å (0.5%), and passes the marks that were set beforehand."], "members": [{"member": "AlH3(SMe2) (Z = H)", "PBE0-D3(BJ)": 2.438}, {"member": "AlMe3(SMe2) (Z = Me)", "PBE0-D3(BJ)": 2.493}, {"member": "AlEt3(SMe2) (Z = Et)", "PBE0-D3(BJ)": 2.51}, {"member": "AlF3(SMe2) (Z = F)", "PBE0-D3(BJ)": 2.385}, {"member": "AlCl3(SMe2) (Z = Cl)", "PBE0-D3(BJ)": 2.384}, {"member": "AlBr3(SMe2) (Z = Br)", "PBE0-D3(BJ)": 2.386}]}]}